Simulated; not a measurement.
{"formula": "CoS", "space_group": "C2/m", "property": "orbital make-up of the electronic states", "method": {"name": "r²SCAN+rVV10, with Löwdin's projections of the states", "program": "our DFT code", "known_error": "In our tests on 61 crystals, our DFT code and VASP agreed within 0.05 eV on a centre and 1 point on a share nine times in ten, but another choice of orbitals often changes a share by 10 to 60% of itself, and typically moves a centre by 0.1 eV, or by 0.3 for an early metal's d and 0.7 for a metal's p."}, "notes": ["Our DFT code projects the states on free atoms' orbitals, made orthogonal by Löwdin's method, and our own script averages over energy, so counts and shares are approximate.", "A shell's centre is the mean energy of the middle 80% of its filled states, over all its element's atoms, and its marks are the means around their 10% and 90% points. Its count includes its share of the bonds, so a formally empty shell has one too.", "Energies are from the Fermi level, and states are counted down to −12 eV, or −17 for S 3p. A shell may have gaps between its marks, so its centre is a mean and needn't be a level. Weight in a distant band can pull a mark far out, and the centre too.", "Densities of states are of both spins, and are converged to about 5%, except beside narrow peaks and in dips. Those at the Fermi level are averaged over about 0.1 eV, so beside a steep edge they take in its tail.", "The rest of the states lies in shells that aren't named, such as most elements' outer s, or in no orbital, as between the atoms. Most metals' empty p shells aren't projected on, so their neighbours' counts and shares take in part of that weight.", "The remaining notes are on the crystal's structure and ground state.", "Without a U, r²SCAN+rVV10 can turn an insulating sulfide or selenide with moments into a metal, as r²SCAN did GaV₄S₈ in our tests, though most such metals had no gap in HSE06 either.", "r²SCAN+rVV10 can give a metal moments that are too large, or that the real one lacks, and can choose the wrong order."], "caution": "The crystal's structure or ground state is in some doubt; see the notes after the results.", "values": {"filled_shells": {"Co 3d": {"electrons_per_atom": 7.7, "centre_eV": -2.53, "lower_mark_eV": -5.3, "upper_mark_eV": -0.7}, "S 3p": {"electrons_per_atom": 4.6, "centre_eV": -4.91, "lower_mark_eV": -6.5, "upper_mark_eV": -1.7}}, "states_at_the_fermi_level_per_eV_per_atom": 0.46, "mean_states_per_eV_per_atom_in_ranges_from_the_fermi_level": {"−1.5 to 0 eV": 0.92, "−0.3 to 0 eV": 0.52, "0 to 0.3 eV": 0.63, "0 to 1.5 eV": 0.82}, "shares_at_the_fermi_level_percent": {"Co 3d": 73, "S 3p": 20, "the rest": 7}, "states_at_the_fermi_level_per_eV_per_atom_of_its_element": {"Co 3d": 0.66, "S 3p": 0.18}}, "structure": {"cell": {"a": 6.372, "b": 3.527, "c": 6.287, "beta": 110.2}, "sites": [["Co", "4i", 0.1185, 0, 0.3716], ["S", "4i", 0.246, 0, 0.7457]], "relaxed_in": "r²SCAN+rVV10", "starting_structure": "a calculated one from the Alexandria database"}, "ground_state": {"method": "r²SCAN+rVV10", "program": "our DFT code", "energy_above_hull_meV_per_atom": 145, "magnetic_order": "antiferromagnetic"}, "notes_on_the_results": {"notes": ["Within 1.5 eV of the Fermi level the density of states, per eV and atom and averaged over about 0.1 eV, is highest (1.47) at −1.05 eV. It stays above half of that from −1.33 to −0.43 eV. Within 1.5 eV of the Fermi level it is lowest (0.45) at −0.05 eV.", "The remaining notes are on the crystal's structure and ground state.", "The crystal's relaxation began in space group R-3m with 4 atoms in the primitive cell, and didn't keep that symmetry.", "The crystal lies 145 meV per atom above another structure of this formula, one from our own calculations in space group F-43m."]}, "run_times": {"this_property": ["Our DFT code, r²SCAN+rVV10 single point with density of states (8 atoms, 726 k-points, 3,971-point k-mesh for the density of states, spin-polarised): 78 s on 16 vCPUs (Intel Xeon)."]}}